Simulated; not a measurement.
{"formula": "Ca2Rh2ZnAl", "space_group": "Ibam", "property": "orbital make-up of the electronic states", "method": {"name": "r²SCAN, with Löwdin's projections of the states", "program": "our DFT code", "known_error": "In our tests on 61 crystals, our DFT code and VASP agreed within 0.05 eV on a centre and 1 point on a share nine times in ten, but another choice of orbitals often changes a share by 10 to 60% of itself, and typically moves a centre by 0.1 eV, or by 0.3 for an early metal's d and 0.7 for a metal's p."}, "notes": ["Our DFT code projects the states on free atoms' orbitals, made orthogonal by Löwdin's method, and our own script averages over energy, so counts and shares are approximate.", "A shell's centre is the mean energy of the middle 80% of its filled states, over all its element's atoms, and its marks are the means around their 10% and 90% points. Its count includes its share of the bonds, so a formally empty shell has one too.", "In our tests against measurement (in arXiv:1505.05245 and arXiv:2007.11150), r²SCAN put the d states of Zn and Cd 1.6 to 3.2 eV too high.", "Energies are from the Fermi level, and states are counted down to −12 eV, or −17 for Zn 3d and Al 3p. A shell may have gaps between its marks, so its centre is a mean and needn't be a level. Weight in a distant band can pull a mark far out, and the centre too.", "Densities of states are of both spins, and are converged to about 5%, except beside narrow peaks and in dips. Those at the Fermi level are averaged over about 0.1 eV, so beside a steep edge they take in its tail.", "The rest of the states lies in shells that aren't named, such as most elements' outer s, or in no orbital, as between the atoms. Most metals' empty p shells aren't projected on, so their neighbours' counts and shares take in part of that weight.", "The empty d shell of Ca is projected on for the shares, and not for the counts.", "The d shell of Ca is wide enough to take in part of the neighbours' states, so its weight at the Fermi level can be too high."], "structure": {"cell": {"a": 5.822, "b": 14.155, "c": 5.831}, "sites": [["Ca", "8j", 0.2412, 0.1706, 0], ["Rh", "8j", 0.2331, 0.3972, 0], ["Zn", "4a", 0, 0, 0.25], ["Al", "4b", 0.5, 0, 0.25]], "relaxed_in": "r²SCAN", "starting_structure": "a calculated one from the Alexandria database"}, "values": {"filled_shells": {"Rh 4d": {"electrons_per_atom": 8.9, "centre_eV": -2.2, "lower_mark_eV": -3.6, "upper_mark_eV": -1.3}, "Zn 3d": {"electrons_per_atom": 10.0, "centre_eV": -7.16, "lower_mark_eV": -7.4, "upper_mark_eV": -6.9}, "Al 3p": {"electrons_per_atom": 2.2, "centre_eV": -3.57, "lower_mark_eV": -6.3, "upper_mark_eV": -1.0}}, "states_at_the_fermi_level_per_eV_per_atom": 0.43, "mean_states_per_eV_per_atom_in_ranges_from_the_fermi_level": {"−1.5 to 0 eV": 0.49, "−0.3 to 0 eV": 0.31, "0 to 0.3 eV": 0.48, "0 to 1.5 eV": 0.52}, "shares_at_the_fermi_level_percent": {"Rh 4d": 25, "Ca 3d": 23, "Al 3p": 14, "the rest": 38}, "states_at_the_fermi_level_per_eV_per_atom_of_its_element": {"Ca 3d": 0.3, "Rh 4d": 0.33, "Zn 3d": 0.01, "Al 3p": 0.36}}, "ground_state": {"method": "r²SCAN", "program": "our DFT code", "energy_above_hull_meV_per_atom": 86, "magnetic_order": "none"}, "notes_on_the_results": {"notes": ["Within 1.5 eV of the Fermi level the density of states, per eV and atom and averaged over about 0.1 eV, is highest (1.03) at the lower end of that range. Within 1.5 eV of the Fermi level it is lowest (0.25) at −0.30 eV."]}, "run_times": {"this_property": ["Our DFT code, r²SCAN single point with density of states, 2 runs (12 atoms, 7×7×7 k-mesh, 12×12×12 k-mesh for the density of states): 35 to 36 s each on 16 vCPUs (AMD EPYC).", "Of these, the runs added for the analysis of the shells (methods run: r²SCAN) used 9.3 vCPU-minutes.", "Of these, the runs added for the analysis of the Fermi level (methods run: r²SCAN) used 9.6 vCPU-minutes.", "A calculation may also rest on runs that weren't added for it."]}}